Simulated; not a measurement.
{"formula": "Nb12IrGa3", "space_group": "Pmmm", "property": "Bader charges", "method": {"name": "r²SCAN, with Bader's analysis of the density", "program": "our DFT code", "known_error": "In our tests on over 100 crystals, our DFT code's and VASP's mean charges of an element differed by 0.01 e in the median, and by about 0.3 e at most, in perchlorates, where our DFT code's match a calculation with all the electrons."}, "notes": ["Sites are numbered by element in the order of the structure's list, and are given only where an element's atoms differ by 0.05 e or more.", "A Bader charge is not an oxidation state: in a salt it's usually smaller, and in an alloy it also counts how the atoms share the space.", "Our own script averages the atoms' charges, and gives any maximum of the density on a bond between two like atoms of a non-metal or metalloid to those atoms.", "Electrons between the atoms, as in an electride, count as an atom's unless the density has a maximum there.", "The values leave out spin–orbit coupling."], "structure": {"cell": {"a": 5.154, "b": 5.143, "c": 10.349}, "sites": [["Nb", "2m", 0, 0.254, 0], ["Nb", "2n", 0, 0.2475, 0.5], ["Nb", "2s", 0.5, 0, 0.1189], ["Nb", "2s", 0.5, 0, 0.3705], ["Nb", "4x", 0.2537, 0.5, 0.248], ["Ir", "1f", 0.5, 0.5, 0], ["Ga", "1h", 0.5, 0.5, 0.5], ["Ga", "2q", 0, 0, 0.2522]], "relaxed_in": "r²SCAN", "starting_structure": "a calculated one from the Alexandria database"}, "values": {"mean_charges_e": {"Nb": 0.41, "Ir": -2.15, "Ga": -0.92}, "charges_of_unlike_sites_e": {"Nb1": 0.51, "Nb2": 0.3, "Nb3": 0.51, "Nb4": 0.33, "Nb5": 0.4}, "mean_basin_volumes_Å3": {"Nb": 16.5, "Ir": 23.1, "Ga": 17.8}}, "ground_state": {"method": "r²SCAN", "program": "our DFT code", "energy_above_hull_meV_per_atom": 17, "magnetic_order": "none"}, "run_times": {"this_property": ["Our DFT code, r²SCAN single point with Bader charges (16 atoms, 320 k-points): 41 s on 16 vCPUs (Intel Xeon)."]}}